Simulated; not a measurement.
{"formula": "KTl2F8", "space_group": "C2/m", "property": "refractive index and optical absorption", "method": {"name": "r²SCAN by independent particles, moved to HSE06's gap, without excitons, local fields, phonons or spin–orbit coupling", "program": "dft", "known_error": "We have no test on magnets, and in our tests on 54 other crystals with direct gaps over 1.2 eV, it missed the refractive index measured below the gap by 3% on average."}, "notes": ["In a magnet one shift for all transitions is crude, and those within an ion's own shell, which colour many such crystals, are missing. If p, d or f levels of Tl form a band edge, spin–orbit coupling mixes them, which can brighten a weak or forbidden transition, though not one that parity forbids.", "The onsets share the error of HSE06's gap. We have no test on such magnets, and in our tests on 44 magnetic insulators of 3d metals HSE06 missed the measured gap by 0.7 eV on average.", "Coordinates of k are in the reciprocal axes of the conventional cell.", "The remaining notes are on the crystal's structure and ground state.", "Where the moments lie on non-metals, the gap in r²SCAN can be far narrower than a hybrid functional's.", "r²SCAN can choose the wrong magnetic order, or give one to a crystal that really has none."], "caution": "The crystal's structure or ground state is in some doubt; see the notes after the results.", "values": {"refractive_index_at_long_wavelengths": 1.68, "electronic_permittivity": 2.83, "refractive_index_at_589_nm": 1.73, "refractive_index_at_589_nm_by_polarisation": {"along b": 1.63, "at 41° from a": 1.64, "at 35° from c": 1.9}, "birefringence_at_long_wavelengths": 0.22, "birefringence_at_589_nm": 0.272, "abbe_number": 17, "onset_of_direct_absorption_at_1_per_μm_eV": 3.4, "onset_above_band_gap_eV": 0.19, "onset_of_direct_absorption_at_10_per_μm_eV": 3.8, "direct_absorption_at_589_nm_per_μm": 0, "efficiency_of_an_ideal_solar_cell_0.5_μm_thick_by_direct_absorption_percent": 1.7}, "structure": {"cell": {"a": 6.755, "b": 10.896, "c": 4.203, "beta": 95.71}, "sites": [["K", "2a", 0, 0, 0], ["Tl", "4h", 0, 0.3095, 0.5], ["F", "4g", 0, 0.2534, 0], ["F", "4i", 0.4313, 0, 0.1914], ["F", "8j", 0.1983, 0.1345, 0.5352]], "relaxed_in": "r²SCAN", "starting_structure": "a calculated one from the Alexandria database"}, "ground_state": {"method": "r²SCAN", "program": "dft", "energy_above_hull_meV_per_atom": 19, "magnetic_order": "ferromagnetic", "kind_of_order_is_decided_in_this_method": false}, "notes_on_the_results": {"notes": ["Every transition is moved up by 1.59 eV, which makes the least direct gap 3.27 eV, as in HSE06. The band gap in HSE06 is 3.21 eV, and without phonons nothing is absorbed between the two.", "The transition across r²SCAN's least direct gap, at a point near k = (0.53, 0, −0.49), is forbidden or nearly so: its Kane energy 2|p|²/m is under 0.01 eV. No transition at that point up to 3.0 eV higher has a mean Kane energy of 1 eV.", "The polarisations' onsets lie close together: their spread, from where one reaches 1 per μm to where all do, is 0.08 eV.", "Up to 10 eV, the mean ε₂, smoothed by 0.1 eV, has peaks of 1.6 at 4.1 eV, 1.5 at 5.3 eV, 1.9 at 7.8 eV and 1.9 at 9.1 eV.", "The remaining notes are on the crystal's structure and ground state.", "The magnetic order is undecided, since the lowest states are too close to rank with confidence."]}, "run_times": {"this_property": ["HSE06 single point with band energies (11 atoms, 54 k-points, bands at 6 k-points, spin-polarised): 32 s on 16 vCPUs (Intel Xeon).", "r²SCAN single point with independent-particle optics (11 atoms, 288 k-points, 72-point k-mesh for the optics, 80 bands, k·p interpolation between the k-points, spin-polarised): 23 s on 16 vCPUs (AMD EPYC).", "r²SCAN single point with independent-particle optics (11 atoms, 288 k-points, 1 k-point for the optics, 17 empty bands, spin-polarised): 15 s on 16 vCPUs (AMD EPYC).", "Together these used 19 vCPU-minutes."]}}